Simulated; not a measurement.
{"formula": "In3Bi2", "space_group": "C2/c", "property": "Bader charges", "method": {"name": "r²SCAN+rVV10, with Bader's analysis of the density", "program": "our DFT code", "known_error": "In our tests on over 100 crystals, our DFT code's and VASP's mean charges of an element differed by 0.01 e in the median, and by about 0.3 e at most, in perchlorates, where our DFT code's match a calculation with all the electrons."}, "notes": ["A Bader charge is not an oxidation state: in a salt it's usually smaller, and in an alloy it also counts how the atoms share the space.", "Our own script averages the atoms' charges, and gives any maximum of the density on a bond between two like atoms of a non-metal or metalloid to those atoms.", "Electrons between the atoms, as in an electride, count as an atom's unless the density has a maximum there.", "The values leave out spin–orbit coupling."], "structure": {"cell": {"a": 11.365, "b": 9.11, "c": 7.47, "beta": 127.55}, "sites": [["In", "4e", 0, 0.005, 0.25], ["In", "8f", 0.1682, 0.3983, 0.5064], ["Bi", "8f", 0.1097, 0.2841, 0.0637]], "relaxed_in": "r²SCAN+rVV10", "starting_structure": "a calculated one from the Alexandria database"}, "values": {"mean_charges_e": {"In": 0.22, "Bi": -0.32}, "mean_basin_volumes_Å3": {"In": 27.3, "Bi": 35.6}}, "ground_state": {"method": "r²SCAN+rVV10", "program": "our DFT code", "energy_above_hull_meV_per_atom": 69, "magnetic_order": "none"}, "run_times": {"this_property": ["Our DFT code, r²SCAN+rVV10 single point with Bader charges (10 atoms, 7×7×7 k-mesh): 17 s on 16 vCPUs (AMD EPYC)."]}}